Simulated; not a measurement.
{"material": "amorphous SiO₂/largely crystalline HfO₂ with an oxide layer of 75% Sn and 25% Sc", "family": "dipole layers between amorphous silica and largely crystalline hafnia", "design": {"dopant": "Sc", "codopant": "Sn", "share": 75}, "added_cations_1e14_per_cm2": {"Sc": 1.81, "Sn": 5.44}, "method": "Learned potentials made this structure. NEP89 quenched the two films, and PET-MAD relaxed them, and then, with every mass set to 25 u, melted the middle of the stack at 5000 K, held it at 3200 K for 4.5 ps, cooled it to 1400 K in 9 ps and then to 100 K, and relaxed it. r²SCAN at 500 eV (PAW, Γ point, dipole correction) then relaxed it for up to 12 steps, towards 0.12 eV/Å. Atoms tagged 0 stayed where the potentials put them, and those tagged 2 moved as one body. The undoped stacks' and crystalline oxides' values were calculated beforehand in the DFT code, with the same PAW files. A threshold shift is the vacuum step of a blank, which is the same stack with a layer of HfO₂, less this stack's.", "check_against_measurements": "This method missed its check: for six elements, differences between mean shifts were 0.32 V off, where 0.25 was allowed and predicting no change gives 0.44. That supports a large change's direction, and not its size. The other quantities are unchecked. Measured with Sc alone, in other stacks: −0.05 V for a whole film of its oxide, with fixed charge taken out (Adachi et al., ECS Transactions 11(4), 157, 2007). No measured shift was compared for Sn.", "limits": "There is no silicon channel, gate metal or fixed charge, and the layer was put at the interface by hand. The potentials have no explicit long-range electrostatics. PET-MAD's energies favour large dipoles more than r²SCAN's do, so it probably exaggerates differences between layers. The slab's free faces can set its gap. The melt's height is fixed by an assumed volume for each oxide, which the added thickness mostly repeats.", "note": "This is one small glass. Its step scatters from glass to glass by 0.6 to 1.2 V, depending on the layer, so only the mean of many is a prediction. A state's shares are as the DFT code divides it among the atoms, and another division would give other shares.", "zero_of_the_shifts": "The blank only adds HfO₂ to HfO₂, which should shift nothing, yet its vacuum step lies 0.26 ± 0.05 V from that of the stack with no layer, for an unknown cause. So the zero of these shifts is unsure by about that much, and those from the blank were mostly more negative than the measured ones. This layer's mean shift is negative from the blank and positive from the stack with no layer, so the calculation doesn't show which way it moves a threshold.", "threshold_shift_of_all_cells_V": {"mean": -0.063, "standard_error": 0.071, "cells": 120, "mean_from_the_stack_with_no_layer": 0.221}, "r2SCAN": {"vacuum_step_hafnia_less_silica_eV": -2.103, "slab_gap_eV": 3.018, "highest_filled_state_shares": {"Si": 0.01, "O": 0.96, "Hf": 0.01, "Sc": 0.01, "Sn": 0.01}, "lowest_empty_state_shares": {"Si": 0.01, "O": 0.58, "Hf": 0.05, "Sc": 0.03, "Sn": 0.34}, "threshold_shift_V": 0.487, "largest_force_left_eV_per_angstrom": 0.043, "dopants": {"Sc": {"effective_coordination_number": 4.85, "oxygen_bond_angstrom": 2.106, "share_of_its_oxygens_on_Si": 0.27, "share_of_its_oxygens_on_Hf": 0.64}, "Sn": {"effective_coordination_number": 4.31, "oxygen_bond_angstrom": 1.995, "share_of_its_oxygens_on_Si": 0.35, "share_of_its_oxygens_on_Hf": 0.43}}, "Si_O_Si_bridges": 43, "oxygens_on_one_Si": 10, "O_O_bonds": 0}, "structure_from_the_learned_potentials": {"cell_angstrom": [10.5, 10.5, 29.0], "elements": "Si O Si O O O O O O Si O O O O Si Si O Si O Si O O O O Si O Si Si O O Si O O Si Si Si O O O Si O Si O O O Si Si Si Si O O O O O O O O O O O Si Si O O Si O O Si O O O O Hf O O O O O O O O O O O Hf Hf Hf O Hf O O O O O Hf Hf O O Hf O Hf O O O Hf O O O O Hf Hf O O Hf O O O O Hf Hf O O Hf Hf O O Hf O O Hf O O O Hf Hf O O O Hf O Hf O Hf O O O O Sc O O Sn O Sn O O Sn O O Sc O Sn Sn O O Sn O O", "tags": "11101010110010101110000110000110000010011010110111100110111000100001110011112122211211121222111221212222121122212221211121121112211112211221222211111111111111111111111", "positions_angstrom": [[5.965, 1.055, 13.303], [0.028, 0.74, 10.16], [4.396, 9.679, 15.03], [9.895, 1.526, 6.075], [5.264, 4.204, 12.311], [2.95, 8.216, 5.353], [9.495, 0.776, 18.286], [3.954, 6.67, 8.778], [7.744, 5.018, 12.338], [0.144, 0.307, 11.739], [7.539, 0.433, 5.306], [5.524, 9.154, 5.278], [10.489, 6.702, 11.692], [8.316, 4.594, 7.718], [7.823, 9.874, 11.423], [4.426, 3.384, 8.601], [0.989, 9.506, 12.033], [6.936, 5.373, 8.3], [1.86, 2.461, 10.291], [0.412, 2.685, 6.618], [1.203, 8.597, 7.264], [1.874, 0.763, 8.242], [1.94, 2.366, 6.202], [6.23, 6.687, 7.532], [6.685, 7.257, 10.681], [10.326, 4.081, 6.053], [7.068, 9.426, 5.748], [8.041, 10.284, 8.348], [0.317, 2.795, 8.247], [5.799, 8.187, 9.684], [1.413, 2.864, 11.795], [9.375, 7.399, 7.298], [2.1, 6.208, 6.847], [9.219, 7.242, 5.681], [4.06, 9.236, 6.007], [2.875, 1.327, 7.052], [0.827, 1.541, 12.564], [3.12, 4.274, 8.272], [8.546, 5.795, 5.356], [6.229, 5.375, 12.799], [0.806, 6.066, 16.649], [1.636, 7.568, 6.074], [7.792, 8.244, 11.365], [5.764, 4.244, 8.247], [7.286, 6.017, 9.768], [4.308, 3.048, 11.797], [8.265, 1.59, 6.183], [5.119, 7.671, 8.306], [1.008, 7.063, 10.49], [4.487, 2.98, 10.178], [7.687, 10.328, 9.881], [0.289, 7.352, 5.148], [3.415, 0.221, 6.008], [0.193, 3.883, 11.726], [6.633, 0.067, 12.216], [9.588, 9.929, 8.012], [5.804, 6.69, 11.909], [4.674, 1.636, 12.501], [9.132, 10.45, 12.159], [7.849, 1.303, 7.762], [10.303, 8.498, 8.062], [2.657, 5.803, 8.322], [1.461, 5.928, 9.413], [7.112, 9.356, 7.38], [8.732, 4.411, 6.174], [4.313, 8.902, 7.559], [8.168, 8.371, 5.146], [0.964, 1.67, 9.223], [2.429, 7.452, 11.21], [0.148, 8.133, 9.595], [4.19, 2.051, 7.698], [7.878, 3.098, 5.682], [4.374, 9.943, 18.359], [7.631, 4.601, 16.37], [0.663, 5.944, 20.134], [9.526, 8.79, 18.148], [0.782, 4.212, 23.852], [4.336, 3.206, 19.959], [4.284, 4.212, 23.852], [0.783, 9.461, 23.853], [9.535, 1.803, 21.843], [4.33, 0.635, 20.158], [4.14, 5.738, 16.554], [7.784, 9.46, 23.852], [7.771, 9.866, 18.566], [4.357, 4.721, 18.415], [6.023, 7.329, 19.714], [4.285, 9.46, 23.853], [2.446, 7.27, 19.741], [6.034, 9.778, 22.033], [6.032, 1.805, 21.843], [9.535, 9.777, 22.032], [7.783, 0.628, 20.185], [6.048, 0.661, 18.238], [0.95, 4.458, 18.062], [2.533, 8.31, 23.424], [4.28, 7.02, 23.79], [2.526, 5.764, 18.44], [9.535, 3.061, 23.425], [9.504, 3.414, 18.091], [4.284, 5.645, 22.323], [7.786, 4.211, 23.853], [7.786, 7.019, 23.793], [4.285, 1.771, 23.8], [9.573, 7.29, 19.685], [2.534, 4.53, 22.034], [4.542, 2.648, 15.936], [0.937, 3.136, 16.39], [9.535, 4.525, 22.03], [6.034, 3.06, 23.426], [9.535, 8.31, 23.424], [7.789, 3.158, 19.982], [0.784, 7.019, 23.797], [4.286, 0.398, 22.327], [2.528, 7.056, 21.839], [4.392, 5.907, 20.143], [0.785, 1.77, 23.799], [6.094, 8.694, 18.082], [7.747, 4.607, 18.528], [0.746, 9.97, 18.357], [2.536, 1.808, 21.845], [6.059, 3.407, 18.077], [9.587, 2.123, 19.807], [2.534, 3.062, 23.428], [0.761, 0.659, 20.14], [4.191, 8.426, 19.75], [2.619, 2.084, 19.785], [6.035, 4.528, 22.035], [6.035, 7.054, 21.841], [6.031, 2.036, 19.724], [1.86, 7.276, 14.453], [0.874, 3.198, 19.775], [7.78, 5.912, 20.18], [7.785, 0.395, 22.326], [0.784, 5.647, 22.323], [7.985, 1.631, 16.247], [0.783, 0.459, 16.461], [7.784, 1.769, 23.795], [0.786, 0.398, 22.326], [9.902, 5.061, 14.486], [7.786, 5.645, 22.324], [9.537, 7.053, 21.841], [6.034, 8.31, 23.423], [2.535, 9.782, 22.036], [7.915, 7.422, 15.866], [3.39, 9.73, 13.763], [4.572, 8.13, 15.536], [6.045, 6.678, 15.995], [6.783, 2.313, 13.907], [6.125, 5.988, 18.178], [9.878, 1.902, 16.532], [2.771, 3.319, 18.011], [9.63, 5.223, 12.591], [5.68, 0.035, 14.557], [2.811, 3.413, 12.378], [6.497, 2.932, 15.798], [2.409, 8.441, 17.769], [6.053, 5.623, 14.361], [2.798, 1.858, 16.45], [0.836, 8.479, 19.854], [2.279, 8.388, 12.917], [9.307, 6.098, 16.02], [7.784, 8.441, 19.981], [2.602, 0.696, 18.315], [2.64, 7.024, 16.255], [3.833, 10.451, 16.351], [9.281, 5.974, 18.099]]}, "structure_after_r2SCAN": {"cell_angstrom": [10.5, 10.5, 29.0], "elements": "Si O Si O O O O O O Si O O O O Si Si O Si O Si O O O O Si O Si Si O O Si O O Si Si Si O O O Si O Si O O O Si Si Si Si O O O O O O O O O O O Si Si O O Si O O Si O O O O Hf O O O O O O O O O O O Hf Hf Hf O Hf O O O O O Hf Hf O O Hf O Hf O O O Hf O O O O Hf Hf O O Hf O O O O Hf Hf O O Hf Hf O O Hf O O Hf O O O Hf Hf O O O Hf O Hf O Hf O O O O Sc O O Sn O Sn O O Sn O O Sc O Sn Sn O O Sn O O", "tags": "11101010110010101110000110000110000010011010110111100110111000100001110011112122211211121222111221212222121122212221211121121112211112211221222211111111111111111111111", "positions_angstrom": [[5.937, 0.995, 13.228], [0.028, 0.734, 10.178], [4.472, 9.572, 14.961], [9.895, 1.526, 6.075], [5.276, 4.176, 12.297], [2.95, 8.216, 5.353], [9.609, 0.636, 18.175], [3.954, 6.67, 8.778], [7.796, 4.915, 12.294], [0.062, 0.383, 11.78], [7.539, 0.433, 5.306], [5.524, 9.154, 5.278], [10.587, 6.756, 11.753], [8.316, 4.594, 7.718], [7.787, 9.865, 11.404], [4.426, 3.384, 8.601], [0.855, 9.59, 12.233], [6.937, 5.369, 8.298], [1.886, 2.416, 10.284], [0.412, 2.685, 6.618], [1.203, 8.597, 7.264], [1.874, 0.763, 8.242], [1.94, 2.366, 6.202], [6.237, 6.692, 7.541], [6.704, 7.24, 10.688], [10.326, 4.081, 6.053], [7.068, 9.426, 5.748], [8.041, 10.284, 8.348], [0.317, 2.795, 8.247], [5.794, 8.161, 9.706], [1.402, 2.911, 11.741], [9.375, 7.399, 7.298], [2.1, 6.208, 6.847], [9.219, 7.242, 5.681], [4.06, 9.236, 6.007], [2.875, 1.327, 7.052], [0.727, 1.66, 12.562], [3.12, 4.274, 8.272], [8.546, 5.795, 5.356], [6.293, 5.298, 12.782], [0.942, 5.875, 16.588], [1.636, 7.568, 6.074], [7.823, 8.232, 11.356], [5.764, 4.244, 8.247], [7.298, 6.002, 9.774], [4.292, 3.042, 11.785], [8.265, 1.59, 6.183], [5.12, 7.669, 8.312], [1.031, 7.11, 10.475], [4.49, 2.972, 10.175], [7.681, 10.31, 9.869], [0.289, 7.352, 5.148], [3.415, 0.221, 6.008], [0.223, 3.965, 11.532], [6.503, -0.016, 12.11], [9.588, 9.929, 8.012], [5.883, 6.654, 11.954], [4.616, 1.628, 12.516], [9.028, 10.556, 12.162], [7.849, 1.303, 7.762], [10.303, 8.498, 8.062], [2.657, 5.803, 8.322], [1.486, 5.952, 9.436], [7.112, 9.356, 7.38], [8.732, 4.411, 6.174], [4.313, 8.902, 7.559], [8.168, 8.371, 5.146], [0.958, 1.659, 9.219], [2.429, 7.63, 11.159], [0.117, 8.138, 9.601], [4.19, 2.051, 7.698], [7.878, 3.098, 5.682], [4.524, 9.793, 18.296], [7.822, 4.454, 16.304], [0.786, 5.788, 20.062], [9.67, 8.637, 18.08], [0.926, 4.043, 23.773], [4.486, 3.046, 19.884], [4.428, 4.044, 23.773], [0.927, 9.292, 23.774], [9.679, 1.634, 21.764], [4.477, 0.474, 20.083], [4.234, 5.641, 16.5], [7.928, 9.291, 23.773], [7.911, 9.695, 18.49], [4.505, 4.567, 18.329], [6.162, 7.156, 19.631], [4.429, 9.292, 23.773], [2.576, 7.108, 19.667], [6.178, 9.609, 21.954], [6.176, 1.636, 21.764], [9.679, 9.609, 21.953], [7.939, 0.46, 20.107], [6.2, 0.501, 18.168], [1.117, 4.271, 17.974], [2.677, 8.142, 23.344], [4.424, 6.852, 23.711], [2.664, 5.569, 18.421], [9.679, 2.892, 23.346], [9.67, 3.27, 18.02], [4.428, 5.477, 22.243], [7.93, 4.043, 23.774], [7.93, 6.85, 23.714], [4.429, 1.602, 23.721], [9.715, 7.14, 19.614], [2.678, 4.361, 21.955], [4.693, 2.551, 15.876], [1.094, 2.956, 16.303], [9.679, 4.356, 21.951], [6.178, 2.892, 23.347], [9.679, 8.141, 23.345], [7.945, 2.993, 19.907], [0.928, 6.85, 23.718], [4.429, 0.23, 22.248], [2.672, 6.888, 21.76], [4.561, 5.738, 20.066], [0.929, 1.601, 23.719], [6.227, 8.524, 17.996], [7.9, 4.447, 18.454], [0.888, 9.814, 18.266], [2.68, 1.639, 21.766], [6.215, 3.258, 18.015], [9.739, 1.957, 19.726], [2.678, 2.894, 23.348], [0.875, 0.489, 20.055], [4.322, 8.257, 19.658], [2.776, 1.93, 19.714], [6.179, 4.359, 21.956], [6.179, 6.885, 21.762], [6.188, 1.884, 19.648], [1.842, 7.283, 14.458], [1.032, 3.027, 19.698], [7.908, 5.743, 20.104], [7.929, 0.227, 22.246], [0.928, 5.479, 22.244], [8.133, 1.549, 16.086], [0.918, 0.289, 16.381], [7.928, 1.6, 23.716], [0.93, 0.229, 22.247], [10.019, 4.994, 14.379], [7.93, 5.476, 22.244], [9.681, 6.884, 21.762], [6.178, 8.142, 23.344], [2.679, 9.613, 21.956], [8.036, 7.295, 15.786], [3.41, 9.684, 13.75], [4.671, 8.017, 15.426], [6.157, 6.607, 15.955], [6.832, 2.227, 13.78], [6.265, 5.835, 18.077], [10.02, 1.739, 16.43], [2.932, 3.154, 17.929], [9.668, 5.23, 12.505], [5.729, -0.038, 14.487], [2.798, 3.45, 12.345], [6.645, 2.862, 15.662], [2.509, 8.273, 17.686], [6.172, 5.453, 14.37], [2.954, 1.722, 16.388], [0.98, 8.322, 19.781], [2.199, 8.42, 12.922], [9.418, 5.961, 15.953], [7.917, 8.276, 19.903], [2.736, 0.54, 18.258], [2.727, 6.892, 16.166], [3.968, 10.316, 16.32], [9.378, 5.863, 18.018]]}, "run_times": ["melt and quench of 2 cells with the learned potential PET-MAD, 64 runs (167 atoms): 2,119 to 5,516 s each on 4 vCPUs (AMD EPYC, Intel Xeon).", "r²SCAN relaxation, 127 runs (167 atoms): 116 to 1,240 s each on 16 vCPUs (AMD EPYC, Intel Xeon).", "HSE06 single point, 4 runs (167 atoms): 439 to 842 s each on 16 vCPUs (AMD EPYC, Intel Xeon)."]}